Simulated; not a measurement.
{"material": "Pnma PdGe(011) on I4/mmm Pt₂Si(101)", "family": "joints between two conductors", "design": {"substrate": "Pt2Si", "film": "PdGe", "fit": 1}, "method": "One abrupt interface between two stoichiometric slabs in vacuum, at 0 K, with the film strained to the substrate. Indices are on the axes of each space group's standard setting. Each crystal was relaxed beforehand in r²SCAN+rVV10 in VASP. The learned potential PET-MAD ranked its faces and endings, and with D3 chose the arrangement, and but for magnetic metals and some other magnets set the film's thinning and inner displacements and each slab's far face, which DFT holds as they are. r²SCAN+rVV10 in our DFT code (PAW, 480 eV, dipole correction) relaxed up to 6 Å on each side of the interface, and the same atoms of each slab alone, for up to three pairs of endings. The values are those of the pair with the highest work of separation less the cost of its two cuts, which is the potential's less what the bare slabs gain in DFT.", "check_against_measurements": {"summary": "The works were compared with published values for 30 pairs. The 6 pairs of solid elements, whose values rest on estimated surface energies, were 0.27 J/m² off (root mean square), but the 24 of a metal on a carbide, nitride or boride, mostly measured as liquid drops and then raised by 28% (the median by which the solid metals' calculated surface energies exceed their liquids' measured surface tensions), were 1.3 J/m² too high on average, and their differences hardly beat predicting none (1.15 against 1.26 J/m²). The work functions of 41 faces, nearly all of elements, were 0.31 eV off, and 0.11 eV too low on average. Works between other compounds, and the distance, are unchecked. About a fifth of the library was added after this comparison: most of its magnets, ordered alloys and semimetals, every crystal of over 24 atoms, and those with Pr, Nd or a noble gas.", "properties": {"work of separation": {"bar": "missed, with an error in a change of 1.18 J/m², against a bar of 0.45 and 1.44 for predicting no change", "least_change_taken_as_resolved": "1.45 J/m²"}, "contact potential": {"bar": "missed, with an error in a change of 0.41 eV, against a bar of 0.30 and 0.82 for predicting no change", "least_change_taken_as_resolved": "0.45 eV"}}}, "warnings": ["Nothing tests how far the two crystals would react in time, or whether this interface could be grown. Other faces, endings or oxygen contents can give very different values."], "substrate": {"formula": "Pt2Si", "space_group": "I4/mmm", "lattice_lengths_A": [3.938, 3.938, 5.954], "face": "(101)", "cells_in_the_ending": 1, "outer_planes_before_relaxing": "Pt, Si at 0.8 Å, Pt at 1.6 Å", "on_the_relaxed_bare_face": "each element's outermost atom lies at a depth of 0.0 Å for Pt and 0.5 Å for Si", "bare_work_function_eV": 5.03}, "film": {"formula": "PdGe", "space_group": "Pnma", "lattice_lengths_A": [5.766, 3.518, 6.301], "face": "(011)", "cells_in_the_ending": 1, "outer_planes_before_relaxing": "Ge₂, Pd₂ at 0.8 Å, Pd₂ at 1.2 Å, Ge₂ at 2.0 Å", "on_the_relaxed_bare_face": "each element's outermost atom lies at a depth of 0.0 Å for Ge and 0.9 Å for Pd", "note": "The lattice lengths are the unstrained crystal's, and the bare levels the strained film's.", "bare_work_function_eV": 4.69}, "fit": "2 cells of PdGe(011) on 6 of Pt₂Si(101), with [01-1] along [10-1], in 84.3 Å² and 136 atoms; the film is strained by +2.5% and −1.1% in the plane and −0.9% along its normal", "values": {"work_of_separation_J_per_m2": 2.02, "shortest_distance_across_A": 2.52, "contact_potential_eV": -0.33}, "standard_errors": {}, "definitions": {"work_of_separation_J_per_m2": "The energy to part the interface into two relaxed slabs, with the film still strained.", "shortest_distance_across_A": "The shortest distance between an atom of the substrate and one of the film.", "contact_potential_eV": "The film's work function less the substrate's, on the bare faces that join."}, "search": ["the learned potential PET-MAD, with D3's dispersion, relaxed 32 placings, and has a work of separation of 2.25 J/m² for this one", "Pt₂Si ends, before relaxing and in one cell of its face, in Pt, Si at 0.8 Å, Pt at 1.6 Å", "PdGe ends, before relaxing and in one cell of its face, in Ge₂, Pd₂ at 0.8 Å, Pd₂ at 1.2 Å, Ge₂ at 2.0 Å"], "other_endings": [], "bonding": "shortest distance across 2.52 Å (Ge–Pt, the film's atom first); contacts within 1.17 times their covalent radii and 0.7 Å of both atoms' shortest: Ge–Pt 9.5 per nm² at 2.52–2.77 Å, Ge–Si 2.4 per nm² at 2.62–2.63 Å, Pd–Pt 9.5 per nm² at 2.80–2.97 Å", "structure": {"cell_A": [[0.0, 7.139, 0.0], [-11.814, 0.0, 0.0], [0.0, 0.0, 38.4]], "symbols": "Pt Si Pt Pt Si Pt Pt Si Pt Pt Si Pt Pt Si Pt Pt Si Pt Pt Si Pt Pt Si Pt Pt Si Pt Pt Si Pt Pt Si Pt Pt Si Pt Pt Si Pt Pt Si Pt Pt Si Pt Pt Si Pt Pt Si Pt Pt Si Pt Pt Si Pt Pt Si Pt Pt Si Pt Pt Si Pt Pt Si Pt Pt Si Pt Ge Ge Pd Pd Pd Pd Ge Ge Ge Ge Pd Pd Pd Pd Ge Ge Ge Ge Pd Pd Pd Pd Ge Ge Ge Ge Pd Pd Pd Pd Ge Ge Ge Ge Pd Pd Pd Pd Ge Ge Ge Ge Pd Pd Pd Pd Ge Ge Ge Ge Pd Pd Pd Pd Ge Ge Ge Ge Pd Pd Pd Pd Ge Ge", "substrate_atoms": 72, "positions_from_the_learned_potential_A": [[-7.88, 5.16, 7.39], [-5.91, 3.95, 7.87], [-5.91, 6.36, 8.83], [-5.91, 3.99, 10.4], [-5.91, 6.34, 11.24], [-7.88, 5.12, 12.04], [-5.91, 6.21, 13.68], [-7.88, 5.0, 14.49], [-5.91, 3.79, 15.32], [-7.89, 5.0, 16.91], [-9.87, 3.68, 17.72], [-5.92, 6.21, 18.47], [-5.91, 1.59, 7.39], [-3.94, 0.38, 7.87], [-3.94, 2.79, 8.83], [-3.94, 0.42, 10.4], [-3.94, 2.77, 11.24], [-5.91, 1.55, 12.04], [-3.94, 2.64, 13.68], [-5.91, 1.43, 14.49], [-3.94, 0.19, 15.3], [-5.89, 1.44, 16.91], [-7.86, 0.28, 17.85], [-3.97, 2.58, 18.54], [-3.94, 5.16, 7.39], [-1.97, 3.95, 7.87], [-1.97, 6.36, 8.83], [-1.97, 3.99, 10.4], [-1.97, 6.34, 11.24], [-3.94, 5.12, 12.04], [-1.97, 6.21, 13.68], [-3.93, 4.98, 14.49], [-1.95, 3.74, 15.32], [-3.91, 4.91, 16.91], [-5.93, 3.85, 17.84], [-1.96, 5.97, 18.62], [-1.97, 1.59, 7.39], [-0.0, 0.38, 7.87], [-0.0, 2.79, 8.83], [-0.0, 0.42, 10.4], [-0.0, 2.77, 11.24], [-1.97, 1.55, 12.04], [-0.0, 2.64, 13.68], [-1.96, 1.42, 14.49], [-0.02, 0.17, 15.32], [-1.99, 1.34, 16.95], [-3.91, 0.11, 17.72], [-0.01, 2.4, 18.62], [-0.0, 5.16, 7.39], [-9.85, 3.95, 7.87], [-9.85, 6.36, 8.83], [-9.85, 3.99, 10.4], [-9.85, 6.34, 11.24], [-0.0, 5.12, 12.04], [-9.84, 6.21, 13.68], [-0.0, 4.99, 14.5], [-9.84, 3.76, 15.3], [-11.8, 4.91, 16.96], [-1.91, 3.68, 17.8], [-9.82, 6.15, 18.55], [-9.85, 1.59, 7.39], [-7.88, 0.38, 7.87], [-7.88, 2.79, 8.83], [-7.88, 0.42, 10.4], [-7.88, 2.77, 11.24], [-9.84, 1.55, 12.04], [-7.88, 2.64, 13.68], [-9.85, 1.41, 14.49], [-7.87, 0.22, 15.32], [-9.87, 1.34, 16.91], [-0.06, 0.11, 17.8], [-7.86, 2.64, 18.49], [-1.45, 6.5, 31.01], [-0.55, 2.93, 31.01], [-2.44, 1.52, 30.17], [-5.46, 5.09, 30.16], [-2.38, 4.38, 29.91], [-11.43, 0.81, 29.91], [-3.58, 6.49, 29.28], [-4.32, 2.93, 29.28], [-1.35, 0.93, 28.05], [-0.65, 4.5, 28.05], [-2.53, 3.04, 27.28], [-5.38, 6.61, 27.28], [-2.48, 5.98, 26.98], [-11.33, 2.41, 26.98], [-3.57, 0.95, 26.15], [-4.34, 4.52, 26.15], [-1.39, 2.62, 25.08], [-0.62, 6.19, 25.08], [-2.49, 4.74, 24.26], [-5.42, 1.18, 24.27], [-2.43, 0.53, 23.96], [-11.38, 4.1, 23.96], [-3.59, 2.62, 23.06], [-4.3, 6.23, 23.22], [-1.36, 4.33, 22.02], [-0.64, 0.76, 22.02], [-2.55, 6.49, 21.33], [-5.41, 2.81, 21.15], [-2.36, 2.23, 20.91], [-11.45, 5.8, 20.91], [-3.47, 4.44, 20.18], [-4.38, 0.67, 20.21], [-7.35, 6.5, 31.01], [-6.46, 2.93, 31.01], [-8.35, 1.52, 30.17], [-11.37, 5.09, 30.16], [-8.29, 4.38, 29.91], [-5.52, 0.81, 29.91], [-9.49, 6.49, 29.28], [-10.23, 2.93, 29.28], [-7.26, 0.93, 28.05], [-6.56, 4.5, 28.05], [-8.44, 3.04, 27.28], [-11.29, 6.61, 27.28], [-8.39, 5.98, 26.98], [-5.43, 2.41, 26.98], [-9.48, 0.95, 26.15], [-10.24, 4.52, 26.15], [-7.27, 2.64, 25.07], [-6.55, 6.2, 25.07], [-8.4, 4.75, 24.27], [-11.34, 1.17, 24.26], [-8.38, 0.54, 23.88], [-5.44, 4.1, 23.88], [-9.51, 2.67, 23.23], [-10.23, 6.2, 23.06], [-7.29, 4.29, 22.0], [-6.52, 0.72, 22.0], [-8.41, 6.38, 21.18], [-11.27, 2.92, 21.34], [-8.39, 2.11, 21.14], [-5.43, 5.69, 21.13], [-9.43, 4.23, 20.21], [-10.34, 0.87, 20.19]], "relaxed_positions_A": [[-7.88, 5.16, 7.39], [-5.91, 3.95, 7.87], [-5.91, 6.36, 8.83], [-5.91, 3.99, 10.4], [-5.91, 6.34, 11.24], [-7.88, 5.12, 12.04], [-5.91, 6.21, 13.68], [-7.88, 5.01, 14.5], [-5.91, 3.81, 15.32], [-7.89, 5.02, 16.91], [-9.89, 3.64, 17.7], [-5.92, 6.21, 18.46], [-5.91, 1.59, 7.39], [-3.94, 0.38, 7.87], [-3.94, 2.79, 8.83], [-3.94, 0.42, 10.4], [-3.94, 2.77, 11.24], [-5.91, 1.55, 12.04], [-3.94, 2.64, 13.68], [-5.91, 1.44, 14.5], [-3.94, 0.21, 15.29], [-5.89, 1.45, 16.91], [-7.86, 0.27, 17.86], [-3.98, 2.54, 18.57], [-3.94, 5.16, 7.39], [-1.97, 3.95, 7.87], [-1.97, 6.36, 8.83], [-1.97, 3.99, 10.4], [-1.97, 6.34, 11.24], [-3.94, 5.12, 12.04], [-1.97, 6.21, 13.68], [-3.92, 4.99, 14.5], [-1.95, 3.75, 15.32], [-3.91, 4.88, 16.93], [-5.93, 3.84, 17.85], [-1.95, 5.94, 18.64], [-1.97, 1.59, 7.39], [-0.0, 0.38, 7.87], [-0.0, 2.79, 8.83], [-0.0, 0.42, 10.4], [-0.0, 2.77, 11.24], [-1.97, 1.55, 12.04], [0.0, 2.64, 13.68], [-1.96, 1.41, 14.5], [-0.02, 0.18, 15.32], [-1.99, 1.32, 16.97], [-3.89, 0.07, 17.7], [-0.01, 2.37, 18.63], [-0.0, 5.16, 7.39], [-9.85, 3.95, 7.87], [-9.85, 6.36, 8.83], [-9.85, 3.99, 10.4], [-9.85, 6.34, 11.24], [0.0, 5.12, 12.04], [-9.84, 6.21, 13.68], [-0.01, 4.98, 14.5], [-9.84, 3.78, 15.29], [-11.79, 4.89, 16.97], [-1.91, 3.66, 17.8], [-9.81, 6.11, 18.58], [-9.85, 1.59, 7.39], [-7.88, 0.38, 7.87], [-7.88, 2.79, 8.83], [-7.88, 0.42, 10.4], [-7.88, 2.77, 11.24], [-9.84, 1.55, 12.04], [-7.88, 2.64, 13.68], [-9.86, 1.42, 14.5], [-7.87, 0.24, 15.32], [-9.87, 1.31, 16.93], [-0.06, 0.09, 17.8], [-7.87, 2.64, 18.46], [-1.44, 6.49, 31.04], [-0.55, 2.92, 31.04], [-2.44, 1.5, 30.19], [-5.46, 5.07, 30.19], [-2.38, 4.36, 29.94], [-11.42, 0.8, 29.93], [-3.58, 6.48, 29.31], [-4.32, 2.91, 29.31], [-1.35, 0.92, 28.08], [-0.65, 4.49, 28.08], [-2.53, 3.03, 27.31], [-5.38, 6.6, 27.31], [-2.48, 5.96, 27.01], [-11.33, 2.4, 27.01], [-3.57, 0.94, 26.18], [-4.33, 4.51, 26.18], [-1.37, 2.61, 25.1], [-0.63, 6.18, 25.09], [-2.49, 4.72, 24.26], [-5.4, 1.15, 24.28], [-2.43, 0.52, 23.98], [-11.38, 4.09, 23.98], [-3.58, 2.61, 23.1], [-4.31, 6.2, 23.25], [-1.36, 4.29, 21.99], [-0.63, 0.72, 21.99], [-2.55, 6.45, 21.36], [-5.37, 2.78, 21.19], [-2.4, 2.17, 20.93], [-11.41, 5.75, 20.92], [-3.47, 4.41, 20.19], [-4.43, 0.6, 20.21], [-7.35, 6.49, 31.04], [-6.45, 2.92, 31.04], [-8.35, 1.5, 30.19], [-11.37, 5.07, 30.19], [-8.29, 4.36, 29.94], [-5.52, 0.8, 29.93], [-9.48, 6.48, 29.31], [-10.23, 2.91, 29.31], [-7.26, 0.92, 28.08], [-6.55, 4.49, 28.08], [-8.43, 3.03, 27.31], [-11.29, 6.6, 27.31], [-8.39, 5.96, 27.01], [-5.42, 2.4, 27.01], [-9.48, 0.94, 26.18], [-10.24, 4.51, 26.18], [-7.26, 2.61, 25.1], [-6.55, 6.18, 25.1], [-8.41, 4.72, 24.28], [-11.32, 1.15, 24.26], [-8.36, 0.5, 23.93], [-5.45, 4.07, 23.93], [-9.5, 2.63, 23.25], [-10.23, 6.18, 23.1], [-7.29, 4.23, 22.0], [-6.52, 0.66, 22.0], [-8.44, 6.35, 21.2], [-11.26, 2.88, 21.36], [-8.36, 2.06, 21.16], [-5.44, 5.63, 21.15], [-9.38, 4.17, 20.21], [-10.33, 0.84, 20.19]], "largest_force_eV_per_A": 0.018}, "run_times": ["structure search with the learned potential PET-MAD and D3 (136 atoms): 198 s on 16 vCPUs (Intel Xeon).", "r²SCAN+rVV10 relaxation of a slab in our DFT code, 3 runs (64 to 136 atoms): 70 to 540 s each on 16 vCPUs (Intel Xeon).", "r²SCAN+rVV10 single point of a slab in our DFT code (136 atoms): 396 s on 60 vCPUs (Intel Xeon).", "r²SCAN+rVV10 single point of a slab in our DFT code, 2 runs (64 to 72 atoms): 166 to 176 s each on 16 vCPUs (Intel Xeon)."]}